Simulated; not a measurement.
{"formula": "MnSnSbO6", "space_group": "C2/c", "property": "relaxed structure and formation energy", "method": {"name": "r²SCAN+U (U = 1.7 eV on Mn)", "program": "dft", "known_error": "On oxides and halides with a U in our tests, it missed measured formation enthalpies by 0.03 eV per atom and volumes by 1% on average. Its competing phases and elements may have used any of our builds. Put on one zero, their energies agreed within 0.13 meV per atom in nine of ten, but about one magnetic run in fifty ended in another state."}, "notes": ["A learned potential took the relaxation's first steps, and DFT finished it. No distortion of lower symmetry was looked for, except any that an order of spins or orbitals brings, so the crystal may be unstable against one.", "The values with spin–orbit coupling rest on a further run, with no atom moved and the spins started along c. All the others leave it out.", "The hull is built from a list of measured and predicted phases of these elements, in the same method. Most of those were relaxed by a learned potential and then loosely by DFT, which in a few left the potential's cell as it was.", "The energies of the metals with a U, and of O₂, F₂ and Cl₂, each have a shift that is fitted to measured formation enthalpies.", "A label such as O1 counts that element's sites, in the structure's order.", "Our list of phases has no other structure of this formula, so none was compared.", "In our tests on oxides, the gap in r²SCAN with a U missed measured ones by 0.5 eV on average, and was about as often too wide as too narrow.", "r²SCAN+U can choose the wrong magnetic order, or give one to a crystal that really has none.", "With a U, an order of the d orbitals can distort a crystal far more than it really does."], "caution": "Some of these results are doubtful; see the notes after them.", "values": {"formation_energy_eV_per_atom": -1.735, "energy_above_hull_meV_per_atom": 140, "band_gap_eV": 0.82, "gap_is_direct": false, "least_direct_gap_eV": 0.93, "density_g_per_cm3": 6.31, "volume_Å3_per_atom": 11.45, "magnetic_order": "ferromagnetic", "kind_of_order_is_decided_in_this_method": true, "net_moment_μB_per_formula_unit": 4.0, "formation_energy_with_spin_orbit_eV_per_atom": -1.728, "band_gap_with_spin_orbit_eV": 0.82, "dimensions_of_bonding": 3, "is_polar": false, "nearest_neighbours_Å": {"Sb–O": 1.96, "Mn–O": 1.98, "Sn–O": 2.01}, "neighbours": {"Mn": "6 O (2 at 1.98, 2 at 2.02 and 2 at 2.28 Å) [MnO₆ octahedron, uneven bonds, angles 84 to 96°]", "Sn": "6 O (2 at 2.01, 2 at 2.09 and 2 at 2.10 Å) [SnO₆ octahedron, angles 81 to 97°]", "Sb": "6 O (2 at 1.96, 2 at 1.99 and 2 at 2.02 Å) [SbO₆ octahedron, angles 86 to 94°]", "O1": "1 Sb at 1.99 Å, 1 Mn at 2.02 Å and 1 Sn at 2.09 Å", "O2": "1 Sb at 1.96 Å, 1 Sn at 2.01 Å (Sb–O–Sn 98°) and 1 Mn at 2.28 Å", "O3": "1 Mn at 1.98 Å, 1 Sb at 2.02 Å and 1 Sn at 2.10 Å"}, "shortest_distances_of_other_pairs_Å": {"Sn–Sb": 2.99, "Mn–Sb": 3.62, "Mn–Sn": 3.67}, "lowest_mixture_of_other_formulas": [{"formula": "MnSbO4", "space_group": "Cmmm", "share_of_atoms": 0.667, "formation_energy_eV_per_atom": -1.83, "structure_is_by_analogy": true}, {"formula": "SnO2", "space_group": "P4_2/mnm", "share_of_atoms": 0.333, "formation_energy_eV_per_atom": -1.968, "structure_is_from": "the Materials Project"}], "energy_above_that_mixture_meV_per_atom": 140}, "structure": {"cell": {"a": 5.124, "b": 9.164, "c": 8.779, "beta": 91.16}, "sites": [["Mn", "4a", 0, 0, 0], ["Sn", "4e", 0, 0.3206, 0.25], ["Sb", "4e", 0, 0.6523, 0.25], ["O", "8f", 0.1684, 0.4939, 0.372], ["O", "8f", 0.1696, 0.191, 0.8679], ["O", "8f", 0.1745, 0.1509, 0.3766]], "relaxed_in": "r²SCAN+U (U = 1.7 eV on Mn)", "before_relaxation": {"source": "a calculated one from the Alexandria database", "space_group": "P-31c", "cell": {"a": 5.294, "c": 8.897}, "sites": [["Mn", "2b", 0, 0, 0], ["Sn", "2c", "1/3", "2/3", 0.25], ["Sb", "2d", "2/3", "1/3", 0.25], ["O", "12i", 0.0106, 0.3463, 0.6282]]}}, "notes_on_the_results": {"notes": ["The crystal's relaxation began in space group P-31c with 18 atoms in the primitive cell, and didn't keep that symmetry.", "Through its 6 O, Mn shares corners with 6 Sn and 6 Sb. Through its 6 O, Sn shares edges with 3 Sb, and corners with 6 Mn. Through its 6 O, Sb shares edges with 3 Sn, and corners with 6 Mn.", "The formation energy is relative to Mn's fitted energy, grey Sn, rhombohedral Sb and O₂'s fitted energy.", "Occupations of the d shells' natural orbitals, out of 1 for each spin, with U = 1.7 eV on Mn: Mn, majority 1.00 × 2, 0.99, 0.98, 0.47 and minority 0.21, 0.12, 0.07, 0.05, 0.04.", "The electrons with a U may settle in several states, and this is the lowest that a search found in this cell. The orbitals with a U have less symmetry than the starting structure, and the atoms were free to follow.", "The band gap is indirect, from the zone-boundary point k = (0, 1, 0) to a point near k = (0.38, 0, 0.28). Both edges of the gap belong to the majority spin. The least direct gap within one spin lies at the zone-boundary point k = (0, 1, 0). Here k is in the reciprocal axes of the conventional cell."]}, "run_times": {"relaxation_and_ground_state": ["The learned potential PET-OMat, first guess at the structure, which DFT may not use (18 atoms): 14 s on 4 vCPUs (Intel Xeon).", "r²SCAN+U single point, 11 runs (spin-polarised): from 11 s to 40 s (both of those: 18 atoms, 48 k-points) on 4 vCPUs (AMD EPYC), summing to 4.4 min.", "r²SCAN+U single point, 36 runs (spin-polarised): from 8 s (18 atoms, 196 k-points, light settings) to 87 s (72 atoms, 48 k-points, light settings) on 16 vCPUs (AMD EPYC), summing to 16 min.", "r²SCAN+U search for the lowest filling of the orbitals, 3 runs (spin-polarised, light settings): from 14 s to 39 s (both of those: 18 atoms, 18 k-points) on 4 vCPUs (AMD EPYC), summing to 87 s.", "r²SCAN+U relaxation, 7 runs (spin-polarised): from 19 s (18 atoms, 245 k-points, 6 steps) to 94 s (36 atoms, 54 k-points, 9 steps) on 16 vCPUs (AMD EPYC), summing to 5.3 min.", "r²SCAN+U single point, 2 runs (spin-polarised, light settings): 15 s (18 atoms, 196 k-points) and 56 s (36 atoms, 96 k-points) on 16 vCPUs (AMD EPYC).", "r²SCAN+U single point with band energies, 4 runs (18 atoms, spin-polarised): from 10 s (60 k-points, bands at 17 k-points) to 34 s (180 k-points, bands at 189 k-points) on 16 vCPUs (AMD EPYC), summing to 80 s.", "r²SCAN+U+SOC single point with band energies (18 atoms, 60 k-points, bands at 17 k-points): 25 s on 16 vCPUs (AMD EPYC).", "Together these used 6.8 vCPU-hours."]}}